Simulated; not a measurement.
{"formula": "CsBi4Te6", "space_group": "C2/m", "property": "a calculation that gave no result", "of": "the gap in a hybrid made for molecules, with unscreened exchange at long range", "method": {"name": "a long-range corrected hybrid, starting from the crystal as relaxed in r²SCAN+rVV10", "program": "The DFT code and perhaps", "settings": {"hybrid": "CAM-B3LYP"}, "in_general": "CAM-B3LYP (Yanai et al., 2004) and LC-ωPBE (Vydrov and Scuseria, 2006) lack a crystal's screening. Spin–orbit coupling and zero-point motion are left out. Allowing for those, in our tests CAM-B3LYP's gaps were 1 to 3 eV too wide in semiconductors and main-group oxides, and LC-ωPBE's 4 to 5, reaching 5 and 7 with partly filled d shells. CAM-B3LYP was within about 1 eV in alkali halides and alkaline-earth fluorides. The DFT code gives the levels and the moments. Our own scripts find the band edges, taking levels between the k-mesh's points from a like hybrid of shorter range."}, "notes": ["Its times may leave out other runs that it had begun."], "structure": {"cell": {"a": 52.026, "b": 4.397, "c": 14.53, "beta": 101.23}, "sites": [["Cs", "4i", 0.0542, 0, 0.0111], ["Cs", "4i", 0.3129, 0, 0.9845], ["Bi", "4i", 0.0149, 0, 0.2931], ["Bi", "4i", 0.0404, 0, 0.6387], ["Bi", "4i", 0.1359, 0, 0.2515], ["Bi", "4i", 0.1634, 0, 0.5912], ["Bi", "4i", 0.2646, 0, 0.2431], ["Bi", "4i", 0.2873, 0, 0.5894], ["Bi", "4i", 0.3848, 0, 0.223], ["Bi", "4i", 0.4105, 0, 0.5605], ["Te", "4i", 0.0808, 0, 0.2882], ["Te", "4i", 0.1055, 0, 0.6006], ["Te", "4i", 0.1244, 0, 0.9186], ["Te", "4i", 0.2027, 0, 0.2576], ["Te", "4i", 0.2251, 0, 0.575], ["Te", "4i", 0.2393, 0, 0.8976], ["Te", "4i", 0.3242, 0, 0.2592], ["Te", "4i", 0.346, 0, 0.5721], ["Te", "4i", 0.3775, 0, 0.8881], ["Te", "4i", 0.4418, 0, 0.2182], ["Te", "4i", 0.4665, 0, 0.5345], ["Te", "4i", 0.4922, 0, 0.8523]], "relaxed_in": "r²SCAN+rVV10", "starting_structure": "a measured one from the Crystallography Open Database"}, "notes_on_the_results": {"notes": ["The run of CAM-B3LYP didn't finish."]}, "run_times": {"this_calculation": ["CAM-B3LYP single point (44 atoms, 10 k-points): 77 min on 32 vCPUs (Intel Xeon).", "The DFT code, double-range-separated hybrid single point with band energies, unfinished (44 atoms, 10 k-points, bands at 3 k-points): 13 h on 32 vCPUs (AMD EPYC).", "Together these used 441 vCPU-hours."]}}